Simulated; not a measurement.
{"formula": "K2Sc2UTe6", "space_group": "C2/m", "property": "magnetic ground state among collinear orders", "method": {"name": "r²SCAN+rVV10", "program": "dft", "known_error": "On compounds of Ce, Yb and the actinides in our tests, it told rightly whether a magnet has a net moment or is an antiferromagnet in 29 of 41, and gave moments to 30 of 43 that have no magnetic order. Its competing phases and elements may have used any of our builds. Put on one zero, their energies agreed within 0.13 meV per atom in nine of ten, but about one magnetic run in fifty ended in another state."}, "notes": ["The moments are spins alone, and a site's is that within a sphere whose radius is about 0.4 of its atom's shortest bond.", "A label such as Te1 counts that element's sites, in the structure's order.", "A partly filled 5f shell has several states in r²SCAN, and a calculation can end in one that is up to 0.1 eV per atom above the lowest, with another gap and another ranking of the magnetic orders.", "The moments on uranium are the spins alone, without the orbital moment, which opposes the spin and is usually as large or larger. The real moments on uranium, and their order, may be quite different, or they may vanish.", "Spin–orbit coupling, which is left out, splits the 5f bands of uranium, and may change the band gap markedly.", "With moments on an open 5f shell, the gap in r²SCAN+rVV10 was typically one to two thirds of HSE06's in our tests, both without spin–orbit coupling, which may narrow them."], "caution": "Some of these results are doubtful; see the notes after them.", "values": {"magnetic_order": "antiferromagnetic", "kind_of_order_is_decided_in_this_method": true, "net_moment_μB_per_formula_unit": 0.0, "site_moments_μB": {"U": [2.15, -2.15], "Te1": [0.03, -0.03], "Te2": [0.03, -0.03]}, "list_of_orders": [{"order": "the ground state's order (spins opposed in half of the U–U pairs at 7.40 Å, all at 7.42 Å and all at 8.56 Å)", "energy_meV_per_magnetic_atom": -5.4}, {"order": "spins opposed in half of the U–U pairs at 7.40 Å, all at 7.42 Å and none at 8.56 Å", "energy_meV_per_magnetic_atom": -5.4}, {"order": "spins opposed in all of the U–U pairs at 7.40 Å, none at 7.42 Å and all at 8.56 Å", "energy_meV_per_magnetic_atom": -4.9}, {"order": "spins opposed in all of the U–U pairs at 7.40 Å, none at 7.42 Å and none at 8.56 Å", "energy_meV_per_magnetic_atom": -4.9}, {"order": "parallel spins", "energy_meV_per_magnetic_atom": 0}]}, "structure": {"cell": {"a": 7.424, "b": 12.812, "c": 8.564, "beta": 106.11}, "sites": [["K", "4g", 0, 0.1628, 0], ["Sc", "4h", 0, 0.3327, 0.5], ["U", "2c", 0, 0, 0.5], ["Te", "4i", 0.2823, 0, 0.2965], ["Te", "8j", 0.2404, 0.1707, 0.7043]], "relaxed_in": "r²SCAN+rVV10", "starting_structure": "a calculated one from the Alexandria database"}, "ground_state": {"method": "r²SCAN+rVV10", "program": "dft", "energy_above_hull_meV_per_atom": 27}, "notes_on_the_results": {"notes": ["By their coarse meshes of k-points, the list's energies can be several meV off.", "Spins are opposed in half of the U–U pairs at 7.40 Å and in all at 7.42 Å. The spins form alternating (1 1 −1) layers, 5.7 Å apart. With its spins parallel, the net moment is 2.00 μB per formula unit, which counts the spin outside the spheres too.", "This is the lowest state found from seven collinear starts. The list's distances and energies, per U, are from rougher runs with fewer k-points, on the structure relaxed from parallel spins. With the full k-points, and relaxed only where that promised a gain, this state lies 2.2 meV per U below parallel spins. Relaxing this order promised next to no gain, so its structure is the one to which the parallel start relaxed. The list leaves out further states, from 0.0 up.", "Its bands and formation energy have no values with spin–orbit coupling, since the further runs for that didn't find the crystal's gap again, even without the coupling.", "The sizes of their spin moments in μB with the coupling, and in brackets without it, are: U 2.01 (2.16)."]}}